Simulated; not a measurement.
{"material": "amorphous Sc₅₀Ta₅₀ oxide", "nominal_atomic_percent": {"O": 66.67, "Sc": 16.67, "Ta": 16.67}, "how_its_cells_were_made": "The learned potential PET-MAD-S 1.6 cooled 6 melts of about 102 atoms (starting temperature 4100 to 4400 K) at 91 to 96 K/ps, with its pressure corrected to DFT's, to 45% of their starting temperature, and then to 300 K in a few ps. VASP, in r²SCAN+rVV10 without spin, then relaxed each glass's atoms and volume at 0 K. Springs kept the hot anions from pairing. So fast a quench leaves more disorder than a real glass has, and the composition may really crystallise or unmix.", "cell": "Number 1 of 6. One cell's values scatter about the glass's.", "atoms_in_the_cell": {"O": 68, "Sc": 17, "Ta": 17}, "structure": {"method": "A learned potential's quench, last relaxed in r²SCAN+rVV10 by our DFT code.", "cubic_cell_side_angstrom": 10.837, "positions_angstrom": {"O": [[5.68, 3.36, 7.12], [4.42, 1.74, 1.92], [6.05, 3.43, 1.3], [3.69, 8.01, 0.44], [3.12, 10.22, 1.53], [7.44, 8.25, 8.01], [3.11, 5.34, 6.54], [5.87, 10.06, 0.63], [10.41, 8.42, 4.91], [10.66, 4.2, 0.39], [5.7, 10.27, 3.42], [4.66, 7.81, 3.05], [1.41, 3.95, 3.13], [6.21, 2.09, 10.06], [4.86, 9.36, 8.83], [9.34, 6.27, 10.18], [4.47, 1.64, 4.55], [2.31, 9.45, 9.44], [6.3, 7.12, 4.61], [9.33, 7.11, 6.99], [8.16, 4.17, 0.15], [0.31, 10.46, 10.72], [7.76, 0.26, 8.49], [10.3, 3.13, 4.92], [10.78, 0.69, 8.33], [0.75, 5.51, 5.86], [1.55, 6.66, 0.27], [3.26, 9.6, 4.04], [0.03, 2.98, 7.41], [2.35, 2.98, 5.67], [7.38, 3.12, 4.46], [9.52, 10.17, 6.71], [0.7, 0.89, 5.5], [8.51, 9.05, 0.07], [2.17, 6.92, 3.85], [8.13, 8.46, 2.85], [4.69, 5.86, 1.33], [3.94, 7.77, 5.92], [4.71, 10.11, 6.17], [7.88, 4.14, 8.24], [6.29, 5.97, 7.01], [2.06, 1.1, 3.23], [9.25, 4.15, 2.87], [3.76, 0.81, 10.17], [7.27, 5.95, 1.99], [7.45, 1.63, 2.41], [9.07, 0.91, 4.78], [4.82, 4.52, 9.92], [1.5, 8.24, 6.82], [10.18, 6.6, 2.77], [9.75, 10.36, 2.53], [8.37, 5.68, 5.29], [8.8, 2.25, 9.62], [0.67, 5.09, 8.69], [8.43, 0.64, 0.52], [2.73, 0.47, 7.55], [0.79, 8.8, 1.92], [5.62, 1.06, 7.68], [1.52, 1.77, 0.42], [3.49, 6.48, 8.94], [3.02, 3.33, 8.16], [8.31, 2.21, 6.75], [6.91, 9.03, 5.76], [6.65, 6.99, 10.22], [10.26, 8.66, 8.92], [2.73, 4.16, 0.55], [5.16, 4.66, 3.85], [10.63, 2.01, 2.46]], "Sc": [[5.72, 2.82, 3.3], [2.78, 8.33, 2.41], [3.27, 9.39, 7.49], [3.99, 1.81, 6.71], [7.6, 10.12, 1.82], [9.62, 4.23, 9.27], [9.24, 5.47, 1.39], [0.85, 8.5, 10.45], [4.59, 4.96, 7.94], [7.33, 4.15, 6.21], [6.33, 10.01, 7.54], [10.15, 5.25, 4.35], [6.34, 5.2, 0.19], [4.3, 2.67, 0.09], [9.39, 0.02, 9.71], [1.76, 0.61, 9.37], [0.7, 0.18, 1.76]], "Ta": [[4.27, 9.83, 10.63], [2.29, 6.81, 5.65], [7.59, 2.36, 0.48], [8.23, 7.7, 9.68], [10.41, 8.6, 6.96], [1.5, 4.2, 7.34], [1.14, 3.37, 1.3], [10.07, 1.28, 6.59], [3.28, 6.11, 10.72], [1.22, 2.4, 4.36], [3.94, 0.38, 3.17], [5.18, 8.88, 4.72], [9.97, 8.54, 3.11], [5.7, 6.17, 2.97], [8.9, 2.26, 3.58], [7.46, 7.17, 6.25], [7.12, 2.12, 8.26]]}}, "density": {"method": "The volume that VASP's r²SCAN+rVV10 gave after the learned potential's quench.", "known_error": "It was 4% from the measured density (root mean square) in 45 oxide glasses and dense films.", "g_per_cm3": 6.43}, "thermal_conductivity": {"method": "Calculated by the harmonic theory of Allen and Feldman, in r²SCAN+rVV10 without spin, by our plane-wave PAW DFT code. That relaxed the cell's atoms again at its volume, to 0.003 eV/Å, and found its force constants by perturbation theory, at 500 eV and Γ. They were interpolated to 4×4×4 wavevectors, with the long-ranged forces of the Born charges. A mode's diffusivity sums its couplings to the others by the heat flux, and we gave that sum's delta function a Gaussian's standard deviation of 1.1 meV, which is four spacings of the lower half of the modes. The modes have Bose–Einstein statistics, and the structure is frozen at every temperature. Anharmonicity, the long free paths of sound waves, any electrons' heat and a film's interfaces are left out.", "known_error": "It usually reads low, and it failed its check on films. For about 55 bulk oxide glasses at room temperature, it gave a median 0.8 of the measured value, and 0.65 to 1.1 for eight in ten. About a quarter of those were measured as diffusivities, which we multiplied by our own heat capacities. For 19 oxide and nitride films the median was 0.8 too, but that range was 0.5 to 1.6, and it predicted the changes between one laboratory's films no better than assuming none. In–Zn and In–Ga–Zn oxides read 0.45 to 0.75, and no oxide of Hf or Zr could be checked. Other temperatures are nearly unchecked, and the cold values can be much lower still, as Si₃N₄'s was at 100 K.", "at_300_k_w_per_m_k": 0.875, "along_x_y_and_z_at_300_k_w_per_m_k": [0.837, 0.87, 0.919], "by_temperature_w_per_m_k": {"100 K": 0.406, "150 K": 0.585, "200 K": 0.715, "250 K": 0.809, "300 K": 0.875, "400 K": 0.959, "500 K": 1.01, "600 K": 1.03}}, "dielectric_response": {"method": "Perturbation theory in r²SCAN+rVV10 by our DFT code, on a shifted 2×2×2 mesh, with the ions' part from the harmonic modes at Γ. One soft mode can dominate that part in a cell.", "known_error": "These weren't themselves checked against measurements. In 356 oxide cells both constants were a median 2% above those of a method in VASP, whose static constant erred by about 25% against measured oxides. That one was 1.6 to 1.8 times too high for five of nine films with much La or Zr, and only 0.4 to 0.6 of the four highest measured constants, those of Nb₂O₅, SrTa₂O₆, LaLuO₃ and a bismuth borate.", "electronic_dielectric_constant": 4.38, "static_dielectric_constant": 18.7, "mean_born_charges_e": {"O": -2.4, "Sc": 3.96, "Ta": 5.64}}, "run_times": ["r²SCAN+rVV10 relaxation, perturbation theory with a field and Allen–Feldman sums in our DFT code (102 atoms): 636 s on 16 vCPUs (AMD EPYC)."]}